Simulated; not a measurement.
{"formula": "C18H32N8O2", "space_group": "P-1", "property": "electric field gradients and quadrupole couplings", "method": {"name": "r²SCAN+rVV10", "program": "dft", "known_error": "In our tests on 74 crystals, 83 quadrupole couplings of various elements lay typically 10% from the measured ones, and within 25% four times in five, though small ones can be far off."}, "notes": ["The gradients are for atoms at rest. Vzz is the tensor's principal value of largest size. A coupling is the size of eQVzz/h, for the isotope's tabulated quadrupole moment Q (Stone, IAEA, INDC(NDS)-0833, 2021). A site's number counts its element's sites in the structure's order.", "Our tests had no ²H, and no ¹⁴N in a molecule. Where water or a CH₃, NH₃ or NH₄ group turns, a measured coupling is an average, and can be far smaller.", "The remaining notes are on the crystal's structure and ground state.", "In a crystal of molecules, the gap in r²SCAN+rVV10 was typically 35 to 45% narrower than by G₀W₀ in our tests."], "caution": "Some of these results are doubtful; see the notes after them.", "values": {"sites": {"C1": {"Vzz_1e21_V_per_m2": 3.5, "asymmetry": 0.21}, "C2": {"Vzz_1e21_V_per_m2": 0.79, "asymmetry": 0.41}, "C3": {"Vzz_1e21_V_per_m2": 0.74, "asymmetry": 0.48}, "C4": {"Vzz_1e21_V_per_m2": 3.64, "asymmetry": 0.17}, "C5": {"Vzz_1e21_V_per_m2": 0.94, "asymmetry": 0.32}, "C6": {"Vzz_1e21_V_per_m2": -1.56, "asymmetry": 0.94}, "C7": {"Vzz_1e21_V_per_m2": 4.17, "asymmetry": 0.14}, "C8": {"Vzz_1e21_V_per_m2": 0.75, "asymmetry": 0.78}, "C9": {"Vzz_1e21_V_per_m2": -1.36, "asymmetry": 0.85}, "H1": {"Vzz_1e21_V_per_m2": 2.78, "asymmetry": 0.03, "isotope": "2H", "quadrupole_coupling_size_MHz": 0.192, "highest_NQR_line_MHz": 0.145}, "H2": {"Vzz_1e21_V_per_m2": 1.99, "asymmetry": 0.06, "isotope": "2H", "quadrupole_coupling_size_MHz": 0.137, "highest_NQR_line_MHz": 0.105}, "H3": {"Vzz_1e21_V_per_m2": 2.69, "asymmetry": 0.06, "isotope": "2H", "quadrupole_coupling_size_MHz": 0.186, "highest_NQR_line_MHz": 0.143}, "H4": {"Vzz_1e21_V_per_m2": 2.23, "asymmetry": 0.05, "isotope": "2H", "quadrupole_coupling_size_MHz": 0.154, "highest_NQR_line_MHz": 0.117}, "H5": {"Vzz_1e21_V_per_m2": 2.74, "asymmetry": 0.04, "isotope": "2H", "quadrupole_coupling_size_MHz": 0.189, "highest_NQR_line_MHz": 0.144}, "H6": {"Vzz_1e21_V_per_m2": 2.79, "asymmetry": 0.02, "isotope": "2H", "quadrupole_coupling_size_MHz": 0.193, "highest_NQR_line_MHz": 0.146}, "H7": {"Vzz_1e21_V_per_m2": 2.75, "asymmetry": 0.03, "isotope": "2H", "quadrupole_coupling_size_MHz": 0.19, "highest_NQR_line_MHz": 0.144}, "H8": {"Vzz_1e21_V_per_m2": 2.68, "asymmetry": 0.06, "isotope": "2H", "quadrupole_coupling_size_MHz": 0.185, "highest_NQR_line_MHz": 0.141}, "H9": {"Vzz_1e21_V_per_m2": 2.72, "asymmetry": 0.03, "isotope": "2H", "quadrupole_coupling_size_MHz": 0.188, "highest_NQR_line_MHz": 0.142}, "H10": {"Vzz_1e21_V_per_m2": 2.82, "asymmetry": 0.03, "isotope": "2H", "quadrupole_coupling_size_MHz": 0.195, "highest_NQR_line_MHz": 0.148}, "H11": {"Vzz_1e21_V_per_m2": 2.75, "asymmetry": 0.03, "isotope": "2H", "quadrupole_coupling_size_MHz": 0.19, "highest_NQR_line_MHz": 0.144}, "H12": {"Vzz_1e21_V_per_m2": 2.77, "asymmetry": 0.03, "isotope": "2H", "quadrupole_coupling_size_MHz": 0.191, "highest_NQR_line_MHz": 0.145}, "H13": {"Vzz_1e21_V_per_m2": 2.85, "asymmetry": 0.03, "isotope": "2H", "quadrupole_coupling_size_MHz": 0.197, "highest_NQR_line_MHz": 0.149}, "H14": {"Vzz_1e21_V_per_m2": 2.79, "asymmetry": 0.03, "isotope": "2H", "quadrupole_coupling_size_MHz": 0.193, "highest_NQR_line_MHz": 0.146}, "H15": {"Vzz_1e21_V_per_m2": 2.81, "asymmetry": 0.04, "isotope": "2H", "quadrupole_coupling_size_MHz": 0.194, "highest_NQR_line_MHz": 0.147}, "H16": {"Vzz_1e21_V_per_m2": 2.79, "asymmetry": 0.03, "isotope": "2H", "quadrupole_coupling_size_MHz": 0.193, "highest_NQR_line_MHz": 0.146}, "O": {"Vzz_1e21_V_per_m2": -18.2, "asymmetry": 0.22, "isotope": "17O", "quadrupole_coupling_size_MHz": 11.3, "highest_NQR_line_MHz": 3.36}, "N1": {"Vzz_1e21_V_per_m2": 2.54, "asymmetry": 0.94, "Vzz_axis": "at 88° to the line to its nearest atom, an H", "isotope": "14N", "quadrupole_coupling_size_MHz": 1.26, "highest_NQR_line_MHz": 1.24}, "N2": {"Vzz_1e21_V_per_m2": -8.32, "asymmetry": 0.31, "Vzz_axis": "at 41° to its shortest bond (to C)", "isotope": "14N", "quadrupole_coupling_size_MHz": 4.11, "highest_NQR_line_MHz": 3.4}, "N3": {"Vzz_1e21_V_per_m2": -8.02, "asymmetry": 0.73, "Vzz_axis": "at 55° to its shortest bond (to N)", "isotope": "14N", "quadrupole_coupling_size_MHz": 3.96, "highest_NQR_line_MHz": 3.69}, "N4": {"Vzz_1e21_V_per_m2": -9.59, "asymmetry": 0.15, "Vzz_axis": "at 64° to its shortest bond (to N)", "isotope": "14N", "quadrupole_coupling_size_MHz": 4.74, "highest_NQR_line_MHz": 3.73}}}, "structure": {"cell": {"a": 7.487, "b": 8.26, "c": 8.736, "alpha": 101.66, "beta": 102.62, "gamma": 101.91}, "sites": [["C", "2i", 0.0212, 0.1601, 0.2071], ["C", "2i", 0.0947, 0.0165, 0.2595], ["C", "2i", 0.1744, 0.2948, 0.18], ["C", "2i", 0.2251, 0.857, 0.6297], ["C", "2i", 0.2737, 0.7464, 0.4915], ["C", "2i", 0.3426, 0.4989, 0.8824], ["C", "2i", 0.3781, 0.6229, 0.0395], ["C", "2i", 0.3918, 0.9277, 0.7796], ["C", "2i", 0.4512, 0.3848, 0.8452], ["H", "2i", 0.0169, 0.0834, 0.7268], ["H", "2i", 0.0524, 0.2934, 0.4436], ["H", "2i", 0.0952, 0.889, 0.9037], ["H", "2i", 0.0952, 0.6456, 0.6987], ["H", "2i", 0.1178, 0.3976, 0.1448], ["H", "2i", 0.1572, 0.9554, 0.1697], ["H", "2i", 0.1534, 0.6946, 0.3836], ["H", "2i", 0.1793, 0.9627, 0.5907], ["H", "2i", 0.2054, 0.0673, 0.3748], ["H", "2i", 0.2285, 0.2362, 0.0822], ["H", "2i", 0.2932, 0.3494, 0.2896], ["H", "2i", 0.3214, 0.6402, 0.5284], ["H", "2i", 0.3592, 0.0081, 0.8797], ["H", "2i", 0.3893, 0.8218, 0.4577], ["H", "2i", 0.4398, 0.8239, 0.8212], ["H", "2i", 0.5077, 1.008, 0.7505], ["O", "2i", 0.2762, 0.7174, 0.0674], ["N", "2i", 0.0574, 0.7514, 0.6655], ["N", "2i", 0.2019, 0.4745, 0.749], ["N", "2i", 0.2236, 0.3503, 0.6353], ["N", "2i", 0.3723, 0.2934, 0.6899]], "relaxed_in": "r²SCAN+rVV10", "starting_structure": "a measured one from the Crystallography Open Database"}, "ground_state": {"method": "r²SCAN+rVV10", "program": "dft", "energy_above_hull_meV_per_atom": 167, "magnetic_order": "none"}, "notes_on_the_results": {"notes": ["By Löwdin's projections, N2's p orbital along the axis of Vzz holds 1.52 electrons, and the two across it 1.13 each on average; N3's p orbital along the axis of Vzz holds 1.44 electrons, and the two across it 1.10 each on average; N4's p orbital along the axis of Vzz holds 1.55 electrons, and the two across it 1.10 each on average. These counts move charge from anions to cations, so they compare only between sites with like neighbours, and to about 0.03 electron. In our tests such counts followed large changes of a gradient, but not always those of about 10%.", "Where the asymmetry is near 1, Vzz's sign and axis say little."]}, "run_times": {"this_property": ["r²SCAN+rVV10 single point with electric field gradients (60 atoms, 96 k-points): 13 s on 16 vCPUs (AMD EPYC).", "r²SCAN+rVV10 single point (60 atoms, 96 k-points): 20 s on 16 vCPUs (AMD EPYC).", "Together these used 8.8 vCPU-minutes."]}}